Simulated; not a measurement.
{"formula": "NaAlSi2O6", "space_group": "C2/c", "property": "infrared spectrum", "method": {"name": "r²SCAN, from the harmonic vibrations at Γ and the Born charges", "program": "dft", "known_error": "In our tests of r²SCAN on 200 measured infrared and Raman lines of 41 crystals, half of the frequencies were within 1.6% and nine in ten within 7%, soft ones worst, but no intensity was compared with a measurement."}, "notes": ["By symmetry, the optical modes are 14Ag + 16Bg, seen in Raman spectra alone; and 13Au + 14Bu, seen in infrared spectra alone.", "Only a few kinds of bond are examined in naming a mode's motion, so it may also stretch others.", "The lines are at their harmonic, transverse frequencies. Stability away from Γ wasn't calculated. Intensities are areas, averaged over directions and for a mole of the formula as it's written. A relative one has the largest as 100, and is null where symmetry forbids the line. Brackets give the direction of the field that is absorbed. Only the main shares of the kinetic energy are given.", "The remaining notes are on the crystal's structure and ground state.", "The gap in r²SCAN is typically 20 to 30% too narrow, by our tests."], "caution": "Some of these results are doubtful; see the notes after them.", "structure": {"cell": {"a": 9.431, "b": 8.562, "c": 5.228, "beta": 107.63}, "sites": [["Na", "4e", 0, 0.1995, 0.25], ["Al", "4e", 0, 0.5936, 0.25], ["Si", "8f", 0.2093, 0.0936, 0.7716], ["O", "8f", 0.1092, 0.4237, 0.1284], ["O", "8f", 0.1385, 0.2635, 0.7055], ["O", "8f", 0.1463, 0.0075, 0.9935]], "relaxed_in": "r²SCAN", "starting_structure": "a measured one from the Crystallography Open Database"}, "values": {"infrared_active_lines": 27, "strongest_line_cm-1": 992, "its_intensity_km_per_mol": 1213, "total_intensity_km_per_mol": 7374, "highest_polar_longitudinal_frequency_cm-1": 1185, "lines": [{"frequency_cm-1": 129, "symmetry": "Bg", "relative_intensity": null, "raman_active": true, "kinetic_energy": "Na 86%"}, {"frequency_cm-1": 141, "symmetry": "Ag", "relative_intensity": null, "raman_active": true, "kinetic_energy": "O 74%, Si 19%"}, {"frequency_cm-1": 143, "symmetry": "Bu (⊥ b)", "relative_intensity": 4, "raman_active": false, "kinetic_energy": "Na 68%, O 23%"}, {"frequency_cm-1": 175, "symmetry": "Bu (⊥ b)", "relative_intensity": 2, "raman_active": false, "kinetic_energy": "O 76%"}, {"frequency_cm-1": 192, "symmetry": "Bg", "relative_intensity": null, "raman_active": true, "kinetic_energy": "O 62%, Si 25%"}, {"frequency_cm-1": 204, "symmetry": "Ag", "relative_intensity": null, "raman_active": true, "kinetic_energy": "O 65%, Si 34%"}, {"frequency_cm-1": 208, "symmetry": "Ag", "relative_intensity": null, "raman_active": true, "kinetic_energy": "Na 54%, O 26%, Si 20%"}, {"frequency_cm-1": 223, "symmetry": "Bg", "relative_intensity": null, "raman_active": true, "kinetic_energy": "Na 66%, O 26%"}, {"frequency_cm-1": 246, "symmetry": "Au (∥ b)", "relative_intensity": 6, "raman_active": false, "kinetic_energy": "Na 79%"}, {"frequency_cm-1": 252, "symmetry": "Bu (⊥ b)", "relative_intensity": 7, "raman_active": false, "kinetic_energy": "Na 79%, O 16%"}, {"frequency_cm-1": 256, "symmetry": "Au (∥ b)", "relative_intensity": 5, "raman_active": false, "kinetic_energy": "O 73%"}, {"frequency_cm-1": 256, "symmetry": "Bg", "relative_intensity": null, "raman_active": true, "kinetic_energy": "O 35%, Al 34%, Na 19%"}, {"frequency_cm-1": 292, "symmetry": "Bu (⊥ b)", "relative_intensity": 0, "raman_active": false, "kinetic_energy": "O 72%"}, {"frequency_cm-1": 293, "symmetry": "Ag", "relative_intensity": null, "raman_active": true, "kinetic_energy": "O 30%, Na 25%, Al 25%"}, {"frequency_cm-1": 311, "symmetry": "Bg", "relative_intensity": null, "raman_active": true, "kinetic_energy": "O 85%"}, {"frequency_cm-1": 314, "symmetry": "Au (∥ b)", "relative_intensity": 0, "raman_active": false, "kinetic_energy": "O 78%"}, {"frequency_cm-1": 329, "symmetry": "Ag", "relative_intensity": null, "raman_active": true, "kinetic_energy": "O 37%, Al 34%, Si 17%"}, {"frequency_cm-1": 331, "symmetry": "Bu (⊥ b)", "relative_intensity": 4, "raman_active": false, "kinetic_energy": "Al 45%, O 40%"}, {"frequency_cm-1": 338, "symmetry": "Au (∥ b)", "relative_intensity": 0, "raman_active": false, "kinetic_energy": "O 80%"}, {"frequency_cm-1": 342, "symmetry": "Bg", "relative_intensity": null, "raman_active": true, "kinetic_energy": "O 76%, Si 16%"}, {"frequency_cm-1": 348, "symmetry": "Bu (⊥ b)", "relative_intensity": 28, "raman_active": false, "kinetic_energy": "O 55%, Si 25%, Al 19%"}, {"frequency_cm-1": 366, "symmetry": "Bg", "relative_intensity": null, "raman_active": true, "kinetic_energy": "O 51%, Al 26%, Si 20%"}, {"frequency_cm-1": 374, "symmetry": "Ag", "relative_intensity": null, "raman_active": true, "kinetic_energy": "O 95%"}, {"frequency_cm-1": 386, "symmetry": "Ag", "relative_intensity": null, "raman_active": true, "kinetic_energy": "O 91%"}, {"frequency_cm-1": 390, "symmetry": "Bg", "relative_intensity": null, "raman_active": true, "kinetic_energy": "O 62%, Al 24%"}, {"frequency_cm-1": 395, "symmetry": "Bu (⊥ b)", "relative_intensity": 9, "raman_active": false, "kinetic_energy": "O 80%, Si 16%"}, {"frequency_cm-1": 409, "symmetry": "Au (∥ b)", "relative_intensity": 0, "raman_active": false, "kinetic_energy": "O 69%, Si 31%"}, {"frequency_cm-1": 418, "symmetry": "Bg", "relative_intensity": null, "raman_active": true, "kinetic_energy": "O 53%, Al 38%"}, {"frequency_cm-1": 432, "symmetry": "Au (∥ b)", "relative_intensity": 21, "raman_active": false, "kinetic_energy": "O 68%, Al 29%"}, {"frequency_cm-1": 437, "symmetry": "Ag", "relative_intensity": null, "raman_active": true, "kinetic_energy": "O 75%, Al 18%"}, {"frequency_cm-1": 444, "symmetry": "Bu (⊥ b)", "relative_intensity": 53, "raman_active": false, "kinetic_energy": "O 64%, Al 29%"}, {"frequency_cm-1": 477, "symmetry": "Bu (⊥ b)", "relative_intensity": 53, "raman_active": false, "kinetic_energy": "O 80%"}, {"frequency_cm-1": 491, "symmetry": "Au (∥ b)", "relative_intensity": 49, "raman_active": false, "kinetic_energy": "O 74%, Si 20%"}, {"frequency_cm-1": 518, "symmetry": "Au (∥ b)", "relative_intensity": 0, "raman_active": false, "kinetic_energy": "O 57%, Al 22%, Si 21%"}, {"frequency_cm-1": 523, "symmetry": "Ag", "relative_intensity": null, "raman_active": true, "kinetic_energy": "O 84%, Si 16%"}, {"frequency_cm-1": 526, "symmetry": "Bg", "relative_intensity": null, "raman_active": true, "kinetic_energy": "Al 42%, O 37%, Si 20%"}, {"frequency_cm-1": 558, "symmetry": "Bg", "relative_intensity": null, "raman_active": true, "kinetic_energy": "O 93%"}, {"frequency_cm-1": 571, "symmetry": "Au (∥ b)", "relative_intensity": 13, "raman_active": false, "kinetic_energy": "O 96%"}, {"frequency_cm-1": 575, "symmetry": "Ag", "relative_intensity": null, "raman_active": true, "kinetic_energy": "O 47%, Si 34%, Al 19%"}, {"frequency_cm-1": 589, "symmetry": "Bg", "relative_intensity": null, "raman_active": true, "kinetic_energy": "O 65%, Si 19%, Al 16%"}, {"frequency_cm-1": 589, "symmetry": "Bu (⊥ b)", "relative_intensity": 28, "raman_active": false, "kinetic_energy": "O 41%, Al 32%, Si 28%"}, {"frequency_cm-1": 661, "symmetry": "Bu (⊥ b)", "relative_intensity": 3, "raman_active": false, "kinetic_energy": "O 58%, Si 32%"}, {"frequency_cm-1": 698, "symmetry": "Ag", "relative_intensity": null, "raman_active": true, "kinetic_energy": "O 65%, Si 34%"}, {"frequency_cm-1": 750, "symmetry": "Au (∥ b)", "relative_intensity": 2, "raman_active": false, "kinetic_energy": "Si 85%", "motion": "stretches Si–O"}, {"frequency_cm-1": 780, "symmetry": "Bg", "relative_intensity": null, "raman_active": true, "kinetic_energy": "Si 81%, O 19%", "motion": "stretches Si–O"}, {"frequency_cm-1": 854, "symmetry": "Au (∥ b)", "relative_intensity": 9, "raman_active": false, "kinetic_energy": "O 76%, Si 23%", "motion": "stretches Si–O"}, {"frequency_cm-1": 878, "symmetry": "Bu (⊥ b)", "relative_intensity": 90, "raman_active": false, "kinetic_energy": "O 60%, Si 40%", "motion": "stretches Si–O"}, {"frequency_cm-1": 887, "symmetry": "Bg", "relative_intensity": null, "raman_active": true, "kinetic_energy": "O 83%, Si 16%", "motion": "stretches Si–O"}, {"frequency_cm-1": 992, "symmetry": "Ag", "relative_intensity": null, "raman_active": true, "kinetic_energy": "O 63%, Si 36%", "motion": "stretches Si–O"}, {"frequency_cm-1": 992, "symmetry": "Bu (⊥ b)", "relative_intensity": 100, "raman_active": false, "kinetic_energy": "O 76%, Si 24%", "motion": "stretches Si–O"}, {"frequency_cm-1": 992, "symmetry": "Ag", "relative_intensity": null, "raman_active": true, "kinetic_energy": "O 76%, Si 24%", "motion": "stretches Si–O"}, {"frequency_cm-1": 1033, "symmetry": "Bg", "relative_intensity": null, "raman_active": true, "kinetic_energy": "O 65%, Si 35%", "motion": "stretches Si–O"}, {"frequency_cm-1": 1041, "symmetry": "Ag", "relative_intensity": null, "raman_active": true, "kinetic_energy": "O 71%, Si 29%", "motion": "stretches Si–O"}, {"frequency_cm-1": 1043, "symmetry": "Au (∥ b)", "relative_intensity": 51, "raman_active": false, "kinetic_energy": "O 69%, Si 31%", "motion": "stretches Si–O"}, {"frequency_cm-1": 1054, "symmetry": "Bu (⊥ b)", "relative_intensity": 23, "raman_active": false, "kinetic_energy": "O 64%, Si 36%", "motion": "stretches Si–O"}, {"frequency_cm-1": 1073, "symmetry": "Au (∥ b)", "relative_intensity": 49, "raman_active": false, "kinetic_energy": "O 85%", "motion": "stretches Si–O"}, {"frequency_cm-1": 1085, "symmetry": "Bg", "relative_intensity": null, "raman_active": true, "kinetic_energy": "O 83%, Si 16%", "motion": "stretches Si–O"}]}, "ground_state": {"method": "r²SCAN", "program": "dft", "energy_above_hull_meV_per_atom": 0, "magnetic_order": "none"}, "notes_on_the_results": {"notes": ["The second strongest line, at 878 cm⁻¹, is 90% as strong as the strongest, so a small error could make them change places.", "The Born charges, as means over directions and each element's atoms, are 1.09 for Na, 3.14 for Al, 3.28 for Si and −1.80 for O. A line's dipole needn't follow from the mean Born charges, since their principal values run from −2.76 to −1.22 for O.", "The remaining notes are on the crystal's structure and ground state.", "Learned potentials relaxed some other structures of this formula and put them higher, and DFT didn't calculate them, so one may still be lower."]}, "run_times": {"this_property": ["r²SCAN DFPT Γ-point phonons, permittivity and Born charges with their ground state (20 atoms, 48 k-points, further k-points of its own for the field's response): 67 s on 4 vCPUs (AMD EPYC 9R45)."]}}